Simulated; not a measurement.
{"formula": "Rb2Na3CuAs2", "space_group": "P6_3/mmc", "property": "spin–orbit splittings at the band edges", "method": {"name": "r²SCAN with spin–orbit coupling", "program": "dft", "known_error": "In our tests on 11 semiconductors with no atom heavier than tellurium, r²SCAN's split-off energies were typically 5% under the measured ones (in Carrier and Wei, arXiv:cond-mat/0403409), while its gaps are usually too narrow, and its spin splittings have had only one test against measurement (Sakano et al., arXiv:1205.3005)."}, "notes": ["The bands, and so the gap, were made self-consistent with spin–orbit coupling, with no atom moved.", "The crystal has an inversion, which with time reversal keeps every level twofold, so no band's spins are split."], "caution": "The crystal's structure or ground state is in some doubt; see the notes after the results.", "values": {"r²SCAN_gap_without_the_coupling_eV": 0.57, "r²SCAN_gap_with_the_coupling_eV": 0.5, "valence_top_at": "Γ", "conduction_bottom_at": "Γ", "valence_spin_splitting_meV": 0, "valence_spin_splitting_coefficient_α_eV_Å": 0, "conduction_spin_splitting_meV": 0, "conduction_spin_splitting_coefficient_α_eV_Å": 0}, "structure": {"cell": {"a": 5.208, "c": 19.663}, "sites": [["Rb", "4f", "1/3", "2/3", 0.0521], ["Na", "2c", "1/3", "2/3", 0.25], ["Na", "4e", 0, 0, 0.1609], ["Cu", "2d", "1/3", "2/3", 0.75], ["As", "4f", "1/3", "2/3", 0.6349]], "relaxed_in": "r²SCAN+rVV10", "starting_structure": "a calculated one, made by putting other elements into a structure from the Materials Project or the Crystallography Open Database and relaxing it with the learned potential PET-OMat"}, "ground_state": {"method": "r²SCAN+rVV10", "program": "dft", "energy_above_hull_meV_per_atom": 40, "magnetic_order": "none"}, "notes_on_the_results": {"notes": ["Without the coupling, neither edge is a threefold level that lies clear of the other bands, so no split-off energy is given.", "The remaining notes are on the crystal's structure and ground state.", "At its size, the gap in r²SCAN+rVV10 is typically 20 to 40% too narrow, by our tests, and can be under half the real one."]}, "run_times": {"this_property": ["r²SCAN single point, 2 runs (16 atoms): 20 s (50 k-points) and 30 s (98 k-points) on 4 vCPUs (Intel Xeon).", "r²SCAN single point with band energies (16 atoms, 72 k-points, bands at 46 k-points): 11 s on 16 vCPUs (Intel Xeon).", "r²SCAN single point with band energies (16 atoms, 72 k-points, bands at 3 k-points): 24 s on 4 vCPUs (Intel Xeon).", "r²SCAN+SOC single point with band energies (16 atoms, 50 k-points, with a search for the band edges over many further k-points): 15 s on 16 vCPUs (Intel Xeon).", "Together these used 12 vCPU-minutes."]}}